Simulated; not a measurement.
{"formula": "Ag4FeF8", "space_group": "C2/m", "property": "electric field gradients and quadrupole couplings", "method": {"name": "r²SCAN+U (U = 2.5 eV on Fe)", "program": "dft", "known_error": "In our tests on 74 crystals, none a known magnet or with a U, 83 quadrupole couplings lay typically 10% from the measured ones, but small ones can be far off, and in four salts with nearly degenerate d orbitals Fe's Mössbauer splittings were mostly 1.6 to 3 times too large."}, "notes": ["The gradients are for atoms at rest. Vzz is the tensor's principal value of largest size. A site's number counts its element's sites in the structure's order.", "The gradients are those of the magnetic state, whose order, uneven filling of the orbitals or slight distortion can give a site a gradient or an asymmetry that the structure's symmetry forbids. Where it makes a site's atoms differ, the largest is given.", "The remaining notes are on the crystal's structure and ground state.", "r²SCAN+U can choose the wrong magnetic order, or give one to a crystal that really has none."], "caution": "Some of these results are doubtful; see the notes after them.", "values": {"sites": {"Ag1": {"Vzz_1e21_V_per_m2": 5.22, "asymmetry": 0.95, "Vzz_axis": "at 89° to its shortest bond (to F)"}, "Ag2": {"Vzz_1e21_V_per_m2": 4.07, "asymmetry": 0.67, "Vzz_axis": "at 31° to its shortest bond (to F)"}, "Fe": {"Vzz_1e21_V_per_m2": 3.55, "asymmetry": 0.11}, "F1": {"Vzz_1e21_V_per_m2": -2.3, "asymmetry": 0.9}, "F2": {"Vzz_1e21_V_per_m2": -10.9, "asymmetry": 0.81}, "F3": {"Vzz_1e21_V_per_m2": -8.41, "asymmetry": 0.13}}}, "structure": {"cell": {"a": 11.165, "b": 7.094, "c": 6.591, "beta": 124.68}, "sites": [["Ag", "4e", 0.25, 0.25, 0], ["Ag", "4f", 0.25, 0.25, 0.5], ["Fe", "2a", 0, 0, 0], ["F", "4i", 0.2145, 0, 0.2093], ["F", "4i", 0.2551, 0, 0.709], ["F", "8j", 0.0032, 0.1937, 0.7973]], "relaxed_in": "r²SCAN+U (U = 2.5 eV on Fe)", "starting_structure": "a calculated one from the Alexandria database"}, "ground_state": {"method": "r²SCAN+U", "program": "dft", "energy_above_hull_meV_per_atom": 81, "magnetic_order": "ferromagnetic", "kind_of_order_is_decided_in_this_method": false}, "notes_on_the_results": {"notes": ["By Löwdin's projections, Ag1's d orbitals hold 9.88 electrons, and dxy + dx²−y² − (dxz + dyz)/2 − dz² is 0.00, with z along the axis of Vzz; Ag2's d orbitals hold 9.71 electrons, and dxy + dx²−y² − (dxz + dyz)/2 − dz² is +0.13, with z along the axis of Vzz. These counts move charge from anions to cations, so they compare only between sites with like neighbours, and to about 0.03 electron. A positive imbalance makes Vzz more positive, but uneven p orbitals, which aren't counted, often outweigh it.", "At Fe, F1, F2 and F3, a coarser mesh of k-points may change the gradient by up to a quarter, or by 0.04 × 10²¹ V/m² where it is small.", "Where the asymmetry is near 1, Vzz's sign and axis say little.", "The remaining notes are on the crystal's structure and ground state.", "The magnetic order is undecided, since the lowest states are too close to rank with confidence.", "The electrons with a U may settle in several states, and this is the lowest that a search found in this cell.", "The ground state's Fermi level lies about 0.5 eV below a gap of about 1.3 eV, with 1 hole between them for every 13 atoms.", "The crystal comes out as a metal with its U, which suits insulators: a U favours moments, and an order of charges or orbitals that would open a gap can be missed."]}, "run_times": {"this_property": ["r²SCAN+U single point with electric field gradients, 2 runs (13 atoms, spin-polarised): 42 s (400 k-points) and 97 s (945 k-points) on 16 vCPUs (AMD EPYC).", "r²SCAN+U single point (13 atoms, 480 k-points, spin-polarised): 64 s on 16 vCPUs (AMD EPYC).", "Together these used 54 vCPU-minutes."]}}